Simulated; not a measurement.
{"formula": "VFe4Ga", "space_group": "C2/m", "property": "band gap", "method": {"name": "HSE06, without phonons or spin–orbit coupling", "program": "dft", "known_error": "In our tests HSE06 closed several narrow gaps, of up to 0.3 eV, and an optical one of 0.75 eV. A zero can also be false where the real crystal has a lower symmetry."}, "notes": ["The remaining notes are on the crystal's structure and ground state.", "r²SCAN puts the magnetic metals Cr, Fe and Co too low in energy beside many of their compounds, so one that has been made can seem unstable, most of all where that element is among its competing phases.", "r²SCAN can give a metal moments that are too large, or that the real one lacks, and can choose the wrong order."], "structure": {"cell": {"a": 8.955, "b": 2.951, "c": 5.895, "beta": 108.7}, "sites": [["V", "2a", 0, 0, 0], ["Fe", "4i", 0.3259, 0, 0.6697], ["Fe", "4i", 0.3322, 0, 0.1615], ["Ga", "2c", 0, 0, 0.5]], "relaxed_in": "r²SCAN", "starting_structure": "a calculated one from the Alexandria database"}, "values": {"band_gap_eV": 0.0}, "ground_state": {"method": "r²SCAN", "program": "dft", "energy_above_hull_meV_per_atom": 46, "band_gap_eV": 0.0, "magnetic_order": "ferrimagnetic"}, "notes_on_the_results": {"notes": ["Neither spin has a gap at the Fermi level in HSE06."]}, "run_times": {"this_property": ["HSE06 single point with band energies (6 atoms, 225 k-points, bands at 12 k-points, spin-polarised): 30 s on 16 vCPUs (AMD EPYC).", "HSE06 single point (6 atoms, 225 k-points, spin-polarised): 20 s on 16 vCPUs (AMD EPYC).", "Together these used 13 vCPU-minutes."]}}